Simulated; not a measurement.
{"step": "TiCpCl3* → Ti(cyclo[CCHCHCHCH])Cl3* + H*", "abbreviations": {"Cp": "cyclopentadienyl, C5H5"}, "face": "C54-TiSi₂(111)", "about": "Part of a network of reactions for the thermal atomic layer deposition of TiSi2 on itself. The slab was cut from the crystal at rev-vdW-DF2's lattice (a = 4.805, b = 8.267, c = 8.541 Å), and is 6.9 Å thick, with its lowest 42% of atoms held and Si outermost. In rev-vdW-DF2 it had the lowest surface energy of 26 endings of 9 low-index faces that aren't polar, each in its smallest cell, at chemical potentials midway between those of the film's equilibria with its two neighbouring solids. In rev-vdW-DF2's tests of this slab with Cl, CO and an adatom, a finer k-mesh than the energies' moved an energy of adsorption by up to 0.01 eV (1.1%), a wider cell (where the site was the same) by 0.006 eV (0.5%), and more held layers by 0.04 eV (3.5%), where the percentages are of those energies' mean size. The film is taken to be this form of the crystal, though it may grow in another, or be amorphous.", "method": "Plane-wave PAW DFT in our DFT code. rev-vdW-DF2 made the structures and vibrations, from starts that learned potentials proposed, and r²SCAN+rVV10, optB88-vdW and RPBE are single points on those structures. optB88-vdW is close kin to rev-vdW-DF2, so their agreement shows little, and RPBE has no dispersion, so it binds large fragments too weakly. A star marks what is adsorbed. Each fragment is alone in its cell on a clean face, where a film that grows is crowded and rough. Energies are electronic, with no zero-point energy unless they say so. The slab is Ti24Si48, with its lowest 30 atoms held, in a cell of 1.36 nm² by 25 Å, with a dipole correction. Its k-mesh is 2×2 shifted for structures and 3×3 for energies, which are extrapolated from a Gaussian smearing of 0.2 eV. Each energy had a search for lower electronic states. rev-vdW-DF2's also tested for a magnet, and the other methods have spin only where it found one. Wavenumbers are with the slab held still, so by the reduced mass the stretch of a bond to one of its atoms is too low, by up to about half where that atom is much the lighter. Reactants and products are each at their lowest found, and apart, from runs that aren't among those timed here. For a metal complex that any cycle doses, a whole silane, H2, O2, O3 and N2O, that is only among the forms in which it lands from the gas. Free molecules and solids were relaxed in rev-vdW-DF2 too, in cells and meshes of their own, and each method has one cutoff for them and the slab. Atoms count as bonded within 1.22 times the sum of their covalent radii plus 0.1 Å, and hollows of different stacking aren't told apart.", "search": "The learned potential PET-MAD began 18 scans and 40 guesses with the bonds half made, and refined the lowest, which it also tried at 24 other places. Another learned potential climbed from 32 copies of the lowest tops. DFT tried 3 of the lowest paths, and a lower one may exist. Moves between sites and conformers are taken to be faster than the step. One calculator jumped between all these structures, which is the likely cause of any warning on its trajectory's energy.", "known_errors": ["Against 15 barriers of small molecules on Ru, Rh, Ir and NiAl, derived from measurements (three are those of functionals that match molecular beams, one of them RPBE), the mean absolute error was 0.41 eV (46% of the mean size) in rev-vdW-DF2, 0.50 (55%) in r²SCAN+rVV10, 0.35 (39%) in optB88-vdW and 0.16 (18%) in RPBE. On average rev-vdW-DF2 put the 7 from the gas 0.56 eV (77%) too low, the 5 splittings on the surface 0.29 eV (31%) too low and the 3 recombinations 0.28 eV (22%) too high. In rev-vdW-DF2, 29 differences between them of over 0.2 eV (0.87 on average) were 58% off, and 86% had the right sign. So rev-vdW-DF2 missed our pass mark (0.2 eV and 25%, with differences under 50% off and 85% right in sign). RPBE met it. Trends between faces are barely tested. No measured case had a halogen, a precursor or a large ligand, or was on Mo or a silicide.", "In all 26 whole reactions that were checked against tabulated enthalpies (of metal halides, carbonyls and RuO₄), all four methods put the way from the gaseous precursor to the film too far uphill, by a mean 1.6 to 1.9 eV a molecule (47% to 57% of the mean size). Their spread doesn't show this error, and how it's shared among the steps is unknown.", "A random 162 steps were searched again on PET-MAD alone, about three times as hard and from another seed. In rev-vdW-DF2 its top was over 0.1 eV lower (about 14% of a typical barrier) in 24, and that much higher in 11. Only 10 of the lower ones were converged saddles that lead to the products, and those were at most 0.5 eV lower.", "As a test of the program alone, VASP made r²SCAN+rVV10 single points on the same structures for 1099 steps of smaller fragments without spin. Its barriers differed from our DFT code's by a mean 0.004 eV (0.6% of their mean size), and by at most 0.03."], "outcome": "The top is a saddle that was converged on DFT's forces, with a negative curvature along its mode. DFT relaxations from its two sides gave the structures before and after it. Those could stop at 0.05 eV/Å, so either may be a shelf and no true minimum.", "top_above_the_reactants_eV": {"rev-vdW-DF2": 0.96, "r²SCAN+rVV10": 1.02, "optB88-vdW": 1.05, "RPBE": 1.36, "range": "0.40 eV, 36% of their mean size (0.09 eV without RPBE)"}, "top_above_the_free_molecule_eV": {"rev-vdW-DF2": 0.36, "r²SCAN+rVV10": 0.43, "optB88-vdW": 0.33, "RPBE": 1.73, "range": "1.40 eV, 196% of their mean size (0.10 eV without RPBE)", "signs": "agree"}, "reaction_energy_eV": {"rev-vdW-DF2": -0.15, "r²SCAN+rVV10": -0.18, "optB88-vdW": -0.14, "RPBE": 0.14, "range": "0.32 eV, 210% of their mean size (0.04 eV without RPBE)", "signs": "differ, but only by RPBE's"}, "rates": {"about": "By transition-state theory, at kT/h over the highest in free energy of the top and the two sides, with no tunnelling, diffusion or count of equivalent paths. Where two fragments meet, a constant is per site, and is to be multiplied by both coverages. The adsorbate's atoms vibrate harmonically on a rigid slab, with imaginary modes and those under 50 cm⁻¹ raised to that, which understates the entropy of what is loosely bound.", "°C": [200, 300, 400], "forward": {"rev-vdW-DF2_zero_point_change_to_the_top_eV": -0.21, "rev-vdW-DF2_prefactor_over_the_top_at_300_°C_per_s": "1.3e+12", "log10_rate_constant_per_s": {"rev-vdW-DF2": [4.1, 5.6, 6.6], "r²SCAN+rVV10": [3.4, 5.0, 6.1], "optB88-vdW": [3.1, 4.8, 5.9], "RPBE": [-0.2, 2.0, 3.6], "range": [4.3, 3.6, 3.0], "range_without_RPBE": [1.0, 0.8, 0.7]}}, "backward": {"rev-vdW-DF2_zero_point_change_to_the_top_eV": -0.1, "rev-vdW-DF2_prefactor_over_the_top_at_300_°C_per_s": "1.3e+13", "log10_rate_constant_per_s": {"rev-vdW-DF2": [2.3, 4.2, 5.6], "r²SCAN+rVV10": [1.3, 3.4, 4.9], "optB88-vdW": [1.5, 3.6, 5.1], "RPBE": [1.0, 3.2, 4.8], "range": [1.3, 1.0, 0.8], "range_without_RPBE": [1.0, 0.8, 0.7]}}, "from_the_gas": {"about": "Of an ideal gas that is trapped at every collision, and then either leaves or takes this step, on 15 sites a nm².", "collisions_per_site_and_s_at_10_Pa": [5500.0, 5000.0, 4600.0], "log10_chance_per_collision": {"rev-vdW-DF2": [-7.2, -6.7, -6.3], "r²SCAN+rVV10": [-7.9, -7.3, -6.8], "optB88-vdW": [-6.9, -6.4, -6.0], "RPBE": [-21.8, -18.7, -16.5], "range": [14.9, 12.3, 10.5], "range_without_RPBE": [1.0, 0.9, 0.8]}}}, "in_rev-vdW-DF2": {"apart": {"TiCpCl3*": "no bond to the slab", "Ti(cyclo[CCHCHCHCH])Cl3*": "C to 1 Si; Cl to 1 Ti", "H*": "H to 1 Si and 1 Ti"}, "along_the_path": {"before": {"eV_against_the_top_on_the_structures_mesh": -0.97, "parting_C6–H7_Å": 1.09, "bonded": "Ti to 1 Si; Cl to 1 Ti"}, "top": {"eV_against_the_top_on_the_structures_mesh": 0.0, "parting_C6–H7_Å": 1.39, "bonded": "Ti to 1 Si; C to 1 Si; Cl to 1 Ti"}, "after": {"eV_against_the_top_on_the_structures_mesh": -1.03, "parting_C6–H7_Å": 2.9, "bonded": "C to 1 Si; H to 1 Si and 1 Ti; Cl to 1 Ti"}}, "at_the_top": {"bonds_to_the_slab_Å": {"Ti1–Si(s)": [3.07], "C6–Si(s)": [2.0], "Cl14–Ti(s)": [2.71]}, "own_bonds_Å": {"Ti1–C2": 2.39, "Ti1–C4": 2.32, "C2–C4": 1.41, "Ti1–C6": 2.33, "C4–C6": 1.46, "C6–H7": 1.39, "Ti1–C8": 2.32, "C6–C8": 1.45, "Ti1–C10": 2.38, "C2–C10": 1.42, "C8–C10": 1.41, "Ti1–Cl12": 2.24, "Ti1–Cl13": 2.25, "Ti1–Cl14": 2.36}, "bader_charge_e": -0.91, "bader_charges_e": {"Ti1": 1.77, "C2": -0.1, "C4": -0.16, "C6": -0.68, "C8": -0.14, "C10": -0.11, "Cl12": -0.55, "Cl13": -0.58, "Cl14": -0.63}, "work_function_eV": {"clean": 4.68, "with_it": 4.67}, "d_band_centre_of_the_bonded_atoms_when_clean_eV": 1.13, "largest_move_of_a_slab_atom_Å": 0.26, "wavenumbers_cm-1": "1073i 30 35 46 53 64 102 120 134 147 168 182 216 269 299 315 352 401 426 570 574 757 801 824 829 831 865 900 910 989 1039 1058 1101 1164 1271 1352 1400 1410 3126 3131 3141 3150", "structure_Å": "Ti1 0.00 0.00 3.05; C2 0.60 -2.15 3.89; H3 1.34 -2.25 4.69; C4 0.88 -2.08 2.51; H5 1.86 -2.13 2.05; C6 -0.37 -1.92 1.78; H7 -0.54 -2.92 0.83; C8 -1.40 -1.83 2.81; H9 -2.45 -1.67 2.61; C10 -0.80 -1.99 4.07; H11 -1.31 -1.95 5.03; Cl12 0.75 0.84 4.99; Cl13 -1.82 1.27 2.68; Cl14 1.80 0.86 1.79; Si(s) -0.49 -0.80 0.13; Ti(s) 1.10 1.02 -0.83"}}, "notes": ["TiCpCl3* is taken as it lands from the gas, with no full bond from its Ti to the slab. A form with one may be much lower, and may be the one in which it lands on another face.", "In RPBE the reactant lies above the free molecule at this structure, so that method's rates here mean little."], "run_times": ["a search for a fragment's poses with the learned potential PET-MAD (86 atoms): 881 s on 16 vCPUs (AMD EPYC).", "a search for a step's saddles with the learned potential PET-MAD (86 atoms): 2,358 s on 16 vCPUs (AMD EPYC).", "rev-vdW-DF2 search for a saddle and its ends in our DFT code, with the learned potential PET-MAD choosing the steps, 2 runs (86 atoms): 601 to 674 s each on 16 vCPUs (AMD EPYC).", "rev-vdW-DF2 relaxation of a slab in our DFT code (72 atoms): 25 s on 16 vCPUs (AMD EPYC).", "rev-vdW-DF2 single point on a slab in our DFT code, with a search for lower electronic states, 3 runs (72 to 86 atoms): 14 to 295 s each on 16 vCPUs (AMD EPYC).", "r²SCAN+rVV10 single point on a slab in our DFT code, with a search for lower electronic states, 2 runs (72 to 86 atoms): 85 to 142 s each on 16 vCPUs (AMD EPYC).", "optB88-vdW single point on a slab in our DFT code, with a search for lower electronic states, 2 runs (72 to 86 atoms): 27 to 53 s each on 16 vCPUs (AMD EPYC).", "RPBE single point on a slab in our DFT code, with a search for lower electronic states, 2 runs (72 to 86 atoms): 19 to 32 s each on 16 vCPUs (AMD EPYC).", "searches for saddles and their ends with a learned potential, and not DFT (86 atoms): 26 s on one shared H100.", "rev-vdW-DF2 force constants of an adsorbate by finite differences in our DFT code, 3 runs (86 atoms): 277 to 464 s each on 16 vCPUs (AMD EPYC)."]}